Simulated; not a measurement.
{"formula": "C18H14Cl4N2O6", "space_group": "P-1", "property": "effective masses", "method": {"name": "r²SCAN+rVV10 without spin–orbit coupling or phonons, as the bare bands' conductivity masses, averaged over each edge's carriers at 300 K", "program": "The DFT code and BoltzTraP2 26.3.1"}, "notes": ["A carrier's mass is the harmonic mean over directions.", "The distance to the next band is the least at one k-point, among the states within 0.1 eV of the edge.", "A density-of-states mass gives the effective density of states at 300 K, and can lie under the conductivity mass where a band isn't parabolic.", "Values are capped at 50 mₑ. A heavier mass is only rough, and the interpolation's noise can make it far too light.", "Coordinates of k are in the reciprocal axes of the conventional cell.", "The remaining notes are on the crystal's structure and ground state.", "In a crystal of molecules, the gap in r²SCAN+rVV10 was typically 35 to 45% narrower than by G₀W₀ in our tests."], "structure": {"cell": {"a": 6.144, "b": 9.159, "c": 9.776, "alpha": 63.64, "beta": 89.06, "gamma": 75.37}, "sites": [["C", "2i", 0.0767, 0.1375, 0.4811], ["C", "2i", 0.0829, 0.4824, 0.9496], ["C", "2i", 0.0943, 0.9026, 0.4259], ["C", "2i", 0.1121, 0.3382, 0.9273], ["C", "2i", 0.1711, 0.0404, 0.4072], ["C", "2i", 0.1996, 0.7973, 0.346], ["C", "2i", 0.2164, 0.5922, 0.8739], ["C", "2i", 0.2655, 0.3097, 0.8313], ["C", "2i", 0.3639, 0.5586, 0.7773], ["H", "2i", 0.0171, 0.2468, 0.9828], ["H", "2i", 0.1269, 0.989, 0.8705], ["H", "2i", 0.2101, 0.7042, 0.8882], ["H", "2i", 0.2968, 0.199, 0.8119], ["H", "2i", 0.2504, 0.8755, 0.0326], ["H", "2i", 0.4666, 0.6408, 0.7123], ["H", "2i", 0.4965, 0.3967, 0.6798], ["O", "2i", 0.1247, 0.8512, 0.2089], ["O", "2i", 0.2677, 0.9012, 0.9257], ["O", "2i", 0.3547, 0.6663, 0.424], ["N", "2i", 0.3842, 0.4204, 0.7576], ["Cl", "2i", 0.1691, 0.3087, 0.4595], ["Cl", "2i", 0.3827, 0.087, 0.2906]], "relaxed_in": "r²SCAN+rVV10", "starting_structure": "a measured one from the Crystallography Open Database"}, "values": {"electron_mass_mₑ": 45, "electron_masses_by_direction_mₑ": {"along a": 20, "at 8° from c": "over 50", "at 8° from the normal to the ac plane": "over 50"}, "electron_density_of_states_mass_mₑ": 16, "effective_density_of_conduction_states_at_300_K_per_cm3": 1.5e+21, "conduction_bottom_at": "zone-boundary point k = (0.5, 0, 0)", "distance_to_the_next_conduction_band_eV": 1.2, "hole_mass_mₑ": 5.1, "hole_masses_by_direction_mₑ": {"at 6° from a": 2.2, "at 17° from [1−11]": 8.0, "at 11° from [011]": "over 50"}, "hole_density_of_states_mass_mₑ": 5.6, "effective_density_of_valence_states_at_300_K_per_cm3": 3.3e+20, "valence_top_at": "zone-boundary point k = (0, 0.5, 0)", "distance_to_the_next_valence_band_eV": 0.01}, "ground_state": {"method": "r²SCAN+rVV10", "program": "dft", "energy_above_hull_meV_per_atom": 252, "magnetic_order": "none"}, "notes_on_the_results": {"notes": ["Electrons, whose edge lies at the zone-boundary point k = (0.5, 0, 0): 20.3 mₑ along a, 90 at 8° from c and 160 at 8° from the normal to the ac plane, with a harmonic mean of 45.2. Their density-of-states mass, with all bands and valleys, is 15.6 mₑ. At the edge's own wavevector, the next band lies 1.27 eV higher. Among the states within 0.1 eV of the edge, that vertical distance falls to about 1.20 eV.", "Holes, whose edge lies at the zone-boundary point k = (0, 0.5, 0): 2.20 mₑ at 6° from a, 7.99 at 17° from [1−11] and 87 at 11° from [011], with a harmonic mean of 5.07. Their density-of-states mass, with all bands and valleys, is 5.60 mₑ. At the edge's own wavevector, the next band lies 0.12 eV lower. Among the states within 0.1 eV of the edge, that vertical distance falls to about 0.01 eV.", "The remaining notes are on the crystal's structure and ground state.", "Its volume ends 5% smaller than in the measured structure from which it began. The calculation leaves out thermal and zero-point expansion."], "on_the_method": {"known_error": "We have no test on crystals of molecules or on bands as narrow as its electrons' and holes', whose masses depend strongly on the functional, and whose real carriers often hop as small polarons."}}, "run_times": {"this_property": ["r²SCAN+rVV10 single point with band energies, 5 runs (44 atoms, 24 k-points): from 11 s (bands at 71 k-points) to 29 s (bands at 320 k-points) on 16 vCPUs, summing to 1.7 min.", "BoltzTraP2, band interpolation and Boltzmann transport (44 atoms, 3 bands, 322 irreducible k-points): 2 s on 4 vCPUs (Intel Xeon).", "Together these used 27 vCPU-minutes."]}}